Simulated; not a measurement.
{"material": "amorphous SiO₂/largely crystalline HfO₂ with an oxide layer of 50% Ga and 50% Li", "family": "dipole layers between amorphous silica and largely crystalline hafnia", "design": {"dopant": "Li", "codopant": "Ga", "share": 50}, "added_cations_1e14_per_cm2": {"Ga": 3.63, "Li": 3.63}, "method": "Learned potentials made this structure. NEP89 quenched the two films, and PET-MAD relaxed them, and then, with every mass set to 25 u, melted the middle of the stack at 5000 K, held it at 3200 K for 4.5 ps, cooled it to 1400 K in 9 ps and then to 100 K, and relaxed it. r²SCAN at 500 eV (PAW, Γ point, dipole correction) then relaxed it for up to 12 steps, towards 0.12 eV/Å. Atoms tagged 0 stayed where the potentials put them, and those tagged 2 moved as one body. The undoped stacks' and crystalline oxides' values were calculated beforehand in the DFT code, with the same PAW files. A threshold shift is the vacuum step of a blank, which is the same stack with a layer of HfO₂, less this stack's.", "check_against_measurements": "This method missed its check: for six elements, differences between mean shifts were 0.32 V off, where 0.25 was allowed and predicting no change gives 0.44. That supports a large change's direction, and not its size. The other quantities are unchecked. No measured shift was compared for Ga. No measured shift was compared for Li.", "limits": "There is no silicon channel, gate metal or fixed charge, and the layer was put at the interface by hand. The potentials have no explicit long-range electrostatics. PET-MAD's energies favour large dipoles more than r²SCAN's do, so it probably exaggerates differences between layers. The slab's free faces can set its gap. The melt's height is fixed by an assumed volume for each oxide, which the added thickness mostly repeats.", "note": "This is one small glass. Its step scatters from glass to glass by 0.6 to 1.2 V, depending on the layer, so only the mean of many is a prediction. A state's shares are as the DFT code divides it among the atoms, and another division would give other shares.", "zero_of_the_shifts": "The blank only adds HfO₂ to HfO₂, which should shift nothing, yet its vacuum step lies 0.26 ± 0.05 V from that of the stack with no layer, for an unknown cause. So the zero of these shifts is unsure by about that much, and those from the blank were mostly more negative than the measured ones.", "threshold_shift_of_all_cells_V": {"mean": -0.603, "standard_error": 0.082, "cells": 127, "mean_from_the_stack_with_no_layer": -0.336}, "r2SCAN": {"vacuum_step_hafnia_less_silica_eV": -0.852, "slab_gap_eV": 4.333, "highest_filled_state_shares": {"O": 0.96, "Si": 0.0, "Hf": 0.04, "Li": 0.0, "Ga": 0.0}, "lowest_empty_state_shares": {"O": 0.6, "Si": 0.06, "Hf": 0.16, "Li": 0.02, "Ga": 0.16}, "threshold_shift_V": -0.202, "largest_force_left_eV_per_angstrom": 0.105, "dopants": {"Ga": {"effective_coordination_number": 3.86, "oxygen_bond_angstrom": 1.843, "share_of_its_oxygens_on_Si": 0.47, "share_of_its_oxygens_on_Hf": 0.6}, "Li": {"effective_coordination_number": 2.94, "oxygen_bond_angstrom": 2.004, "share_of_its_oxygens_on_Si": 0.25, "share_of_its_oxygens_on_Hf": 0.92}}, "Si_O_Si_bridges": 43, "oxygens_on_one_Si": 10, "O_O_bonds": 0}, "structure_from_the_learned_potentials": {"cell_angstrom": [10.5, 10.5, 28.0], "elements": "O Si O O O Si Si Si Si O O Si O O Si O O Si O O O Si O O O O O Si Si Si O O O O O Si O Si O Si O O O Si Si O O O Si Si O O Si O Si O O O O O O Si O O Si O O O O O O Si Hf O O Hf O Hf O Hf O O Hf O Hf O O O O O Hf Hf Hf O O Hf O O O Hf O Hf O Hf O O O O Hf Hf Hf Hf O Hf O O O Hf O O O O O Hf O Hf O O O O Hf O O O O Hf O O O O O Hf O O Li O Li O Li O Ga Ga O Ga Li O O O O Ga", "tags": "0001011010000111101011011110001101000101110000011001111010000110010101112222112111222211111122212211222211112211122221122121221111122111212222111111111111111111", "positions_angstrom": [[9.705, 2.914, 5.264], [5.353, 4.503, 6.674], [2.316, 9.972, 5.788], [6.058, 3.852, 10.68], [0.91, 6.389, 7.604], [9.404, 5.552, 13.062], [5.195, 2.471, 13.974], [0.956, 6.766, 6.005], [1.4, 7.046, 11.672], [6.154, 0.969, 7.87], [7.594, 1.298, 5.702], [10.492, 2.656, 8.414], [0.578, 3.699, 7.318], [5.209, 10.098, 10.094], [4.871, 2.74, 11.003], [1.419, 7.195, 10.041], [2.128, 10.223, 10.426], [9.18, 1.547, 6.04], [6.683, 8.744, 11.869], [6.654, 5.392, 6.295], [0.998, 3.713, 11.67], [2.441, 9.887, 12.039], [1.204, 1.643, 8.792], [1.809, 0.507, 13.013], [3.198, 7.205, 15.668], [5.292, 2.011, 12.374], [8.989, 4.442, 11.942], [7.882, 5.614, 7.301], [3.874, 9.891, 6.325], [2.011, 6.292, 8.79], [0.034, 6.562, 12.444], [6.383, 6.328, 9.93], [5.508, 2.968, 6.157], [2.482, 5.852, 11.961], [10.183, 0.298, 5.691], [0.75, 9.684, 6.254], [4.953, 0.424, 5.622], [7.609, 7.374, 9.494], [9.308, 1.839, 7.639], [2.299, 4.471, 11.098], [10.062, 0.021, 10.051], [3.573, 3.591, 11.4], [0.666, 5.363, 5.182], [6.073, 1.426, 6.304], [3.725, 6.947, 6.487], [9.153, 5.271, 6.456], [5.13, 4.514, 8.296], [2.202, 4.834, 9.506], [9.97, 3.301, 11.326], [10.303, 4.247, 5.997], [4.221, 5.457, 6.03], [9.844, 3.316, 9.722], [0.989, 0.08, 9.279], [9.311, 9.678, 12.437], [6.311, 4.784, 9.382], [3.804, 10.355, 7.889], [9.632, 1.846, 11.941], [2.442, 7.147, 5.551], [4.506, 8.368, 6.25], [0.769, 9.697, 7.887], [0.193, 8.203, 5.788], [6.682, 9.779, 10.599], [5.079, 4.134, 14.021], [7.91, 7.113, 7.951], [4.909, 0.551, 8.839], [1.734, 8.445, 12.33], [7.689, 4.542, 8.522], [4.514, 1.914, 9.663], [3.37, 6.848, 8.084], [3.988, 9.671, 12.476], [8.803, 7.208, 10.539], [9.2, 0.392, 11.369], [0.891, 6.549, 22.38], [0.883, 2.547, 20.812], [0.891, 5.072, 20.996], [4.389, 1.295, 22.392], [9.692, 4.506, 19.256], [7.402, 0.484, 15.771], [2.64, 5.398, 22.812], [4.469, 5.769, 15.204], [8.092, 4.42, 17.034], [4.554, 9.179, 17.275], [6.138, 3.958, 21.286], [6.141, 0.147, 22.818], [0.887, 1.292, 22.391], [7.887, 10.325, 20.997], [7.354, 8.649, 16.912], [0.794, 2.052, 18.08], [6.6, 0.969, 17.466], [6.138, 9.616, 19.275], [7.227, 7.485, 15.108], [2.338, 3.092, 17.372], [7.889, 6.548, 22.382], [4.386, 7.796, 20.804], [0.889, 10.327, 20.99], [4.335, 5.372, 18.72], [2.638, 2.589, 22.766], [7.884, 2.548, 20.806], [9.849, 10.123, 18.339], [0.105, 0.718, 16.734], [6.141, 7.838, 22.76], [7.888, 1.296, 22.39], [4.39, 10.323, 21.003], [2.639, 3.956, 21.29], [3.736, 1.804, 17.862], [3.953, 4.578, 16.874], [6.108, 4.137, 19.125], [1.825, 10.169, 16.083], [6.139, 9.21, 21.288], [9.638, 9.213, 21.276], [9.732, 3.85, 16.138], [2.63, 8.409, 17.136], [3.938, 1.8, 14.732], [4.39, 6.543, 22.387], [2.633, 7.841, 22.757], [9.631, 2.592, 22.768], [7.885, 7.798, 20.797], [0.742, 5.942, 18.724], [6.064, 6.305, 16.155], [9.64, 5.403, 22.81], [4.388, 5.072, 20.997], [9.737, 4.722, 14.388], [9.639, 7.843, 22.747], [4.412, 0.17, 18.698], [4.386, 2.544, 20.807], [2.638, 9.209, 21.282], [2.587, 4.232, 19.15], [5.416, 6.986, 13.718], [9.062, 1.954, 16.107], [9.215, 6.862, 18.581], [9.42, 8.363, 17.181], [9.64, 0.148, 22.808], [6.139, 5.396, 22.81], [0.818, 4.739, 17.107], [6.517, 9.371, 14.554], [7.864, 5.333, 18.768], [2.634, 0.146, 22.811], [2.885, 6.756, 18.513], [7.888, 5.075, 20.994], [0.891, 7.797, 20.793], [6.136, 2.589, 22.761], [9.637, 3.96, 21.291], [6.042, 6.606, 18.754], [2.741, 9.666, 19.054], [5.89, 5.38, 12.574], [7.623, 0.545, 10.921], [7.698, 0.318, 18.984], [6.554, 1.911, 14.669], [0.737, 1.038, 19.54], [1.299, 2.299, 15.632], [5.995, 8.259, 18.04], [5.329, 8.78, 13.212], [9.058, 7.146, 15.656], [2.316, 1.005, 14.68], [6.356, 2.86, 17.607], [9.255, 9.963, 15.781], [0.794, 7.651, 17.488], [8.135, 6.634, 13.245], [7.277, 8.938, 9.378], [8.559, 8.082, 12.101]]}, "structure_after_r2SCAN": {"cell_angstrom": [10.5, 10.5, 28.0], "elements": "O Si O O O Si Si Si Si O O Si O O Si O O Si O O O Si O O O O O Si Si Si O O O O O Si O Si O Si O O O Si Si O O O Si Si O O Si O Si O O O O O O Si O O Si O O O O O O Si Hf O O Hf O Hf O Hf O O Hf O Hf O O O O O Hf Hf Hf O O Hf O O O Hf O Hf O Hf O O O O Hf Hf Hf Hf O Hf O O O Hf O O O O O Hf O Hf O O O O Hf O O O O Hf O O O O O Hf O O Li O Li O Li O Ga Ga O Ga Li O O O O Ga", "tags": "0001011010000111101011011110001101000101110000011001111010000110010101112222112111222211111122212211222211112211122221122121221111122111212222111111111111111111", "positions_angstrom": [[9.705, 2.914, 5.264], [5.353, 4.503, 6.674], [2.316, 9.972, 5.788], [6.05, 3.866, 10.66], [0.91, 6.389, 7.604], [9.418, 5.55, 13.015], [5.286, 2.448, 13.836], [0.956, 6.766, 6.005], [1.413, 7.058, 11.654], [6.154, 0.969, 7.87], [7.594, 1.298, 5.702], [10.492, 2.656, 8.414], [0.578, 3.699, 7.318], [5.245, 10.131, 10.098], [4.861, 2.747, 10.942], [1.429, 7.203, 10.026], [2.188, 10.188, 10.346], [9.18, 1.547, 6.04], [6.738, 8.738, 11.797], [6.654, 5.392, 6.295], [1.008, 3.716, 11.662], [2.479, 9.878, 11.962], [1.204, 1.643, 8.792], [1.878, 0.55, 12.882], [3.246, 7.162, 15.478], [5.307, 1.947, 12.253], [8.996, 4.448, 11.891], [7.882, 5.614, 7.301], [3.874, 9.891, 6.325], [2.011, 6.292, 8.79], [0.037, 6.58, 12.407], [6.399, 6.344, 9.924], [5.508, 2.968, 6.157], [2.49, 5.86, 11.948], [10.183, 0.298, 5.691], [0.75, 9.684, 6.254], [4.953, 0.424, 5.622], [7.616, 7.405, 9.481], [9.308, 1.839, 7.639], [2.304, 4.478, 11.09], [10.108, 0.016, 10.073], [3.575, 3.593, 11.373], [0.666, 5.363, 5.182], [6.073, 1.426, 6.304], [3.725, 6.947, 6.487], [9.153, 5.271, 6.456], [5.13, 4.514, 8.296], [2.196, 4.836, 9.499], [9.984, 3.296, 11.322], [10.303, 4.247, 5.997], [4.221, 5.457, 6.03], [9.845, 3.307, 9.72], [1.012, 0.077, 9.266], [9.33, 9.683, 12.442], [6.315, 4.801, 9.374], [3.804, 10.355, 7.889], [9.659, 1.85, 11.957], [2.442, 7.147, 5.551], [4.506, 8.368, 6.25], [0.769, 9.697, 7.887], [0.193, 8.203, 5.788], [6.73, 9.804, 10.56], [5.176, 4.105, 13.859], [7.91, 7.113, 7.951], [4.909, 0.551, 8.839], [1.726, 8.468, 12.294], [7.689, 4.542, 8.522], [4.485, 1.932, 9.602], [3.37, 6.848, 8.084], [4.011, 9.626, 12.405], [8.839, 7.245, 10.488], [9.238, 0.396, 11.379], [0.913, 6.538, 22.176], [0.905, 2.536, 20.608], [0.913, 5.061, 20.792], [4.411, 1.284, 22.188], [9.716, 4.488, 19.039], [7.493, 0.497, 15.602], [2.663, 5.387, 22.608], [4.526, 5.728, 15.041], [8.103, 4.428, 16.86], [4.587, 9.167, 17.085], [6.16, 3.947, 21.082], [6.163, 0.136, 22.614], [0.909, 1.281, 22.188], [7.909, 10.314, 20.794], [7.412, 8.64, 16.776], [0.792, 2.099, 17.879], [6.672, 0.987, 17.268], [6.166, 9.639, 19.081], [7.255, 7.479, 14.995], [2.388, 3.102, 17.194], [7.911, 6.537, 22.178], [4.408, 7.785, 20.6], [0.911, 10.316, 20.786], [4.373, 5.378, 18.555], [2.66, 2.578, 22.562], [7.906, 2.537, 20.602], [9.92, 10.139, 18.164], [0.18, 0.721, 16.534], [6.164, 7.827, 22.556], [7.91, 1.286, 22.186], [4.412, 10.312, 20.799], [2.661, 3.946, 21.086], [3.759, 1.791, 17.691], [4.006, 4.564, 16.705], [6.134, 4.146, 18.928], [1.901, 10.148, 15.899], [6.161, 9.199, 21.084], [9.66, 9.202, 21.072], [9.772, 3.842, 16.067], [2.674, 8.371, 16.93], [4.049, 1.788, 14.627], [4.412, 6.532, 22.183], [2.655, 7.83, 22.553], [9.653, 2.582, 22.564], [7.907, 7.787, 20.593], [0.773, 5.951, 18.548], [6.102, 6.276, 16.016], [9.662, 5.392, 22.606], [4.41, 5.061, 20.793], [9.784, 4.706, 14.315], [9.661, 7.832, 22.543], [4.413, 0.15, 18.521], [4.408, 2.533, 20.603], [2.66, 9.198, 21.078], [2.629, 4.225, 18.969], [5.464, 6.961, 13.582], [9.136, 1.951, 15.928], [9.257, 6.861, 18.404], [9.481, 8.375, 17.018], [9.662, 0.138, 22.604], [6.161, 5.386, 22.606], [0.892, 4.761, 16.932], [6.562, 9.366, 14.439], [7.887, 5.349, 18.59], [2.656, 0.135, 22.607], [2.923, 6.753, 18.318], [7.91, 5.064, 20.791], [0.913, 7.786, 20.589], [6.158, 2.578, 22.557], [9.659, 3.949, 21.087], [6.067, 6.624, 18.586], [2.754, 9.646, 18.854], [6.037, 5.372, 12.479], [7.676, 0.559, 10.89], [7.733, 0.358, 18.802], [6.674, 1.912, 14.469], [0.674, 1.035, 19.33], [1.404, 2.29, 15.457], [6.024, 8.27, 17.866], [5.37, 8.757, 13.122], [9.102, 7.165, 15.49], [2.431, 0.992, 14.549], [6.312, 2.865, 17.411], [9.334, 9.961, 15.613], [0.836, 7.631, 17.292], [8.129, 6.599, 13.147], [7.288, 8.968, 9.319], [8.609, 8.083, 12.065]]}, "run_times": ["melt and quench of 2 cells with the learned potential PET-MAD, 64 runs (160 atoms): 3,092 to 6,317 s each on 4 vCPUs (AMD EPYC, Intel Xeon).", "r²SCAN relaxation, 128 runs (160 atoms): 94 to 675 s each on 16 vCPUs (AMD EPYC, Intel Xeon).", "HSE06 single point, 4 runs (160 atoms): 408 to 799 s each on 16 vCPUs (AMD EPYC, Intel Xeon)."]}